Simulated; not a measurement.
{"formula": "TiPt6Zn", "space_group": "P4/mmm", "property": "plasma frequency and Fermi velocity", "method": {"name": "r²SCAN", "program": "The DFT code and BoltzTraP2 26.3.1", "known_error": "In our tests on 28 metals, its plasma frequencies missed the measured ones by 13% in the median and were mostly too high, most of all in the magnets Fe and FeSn, at 1.7 and 2.6 times the measured."}, "notes": ["BoltzTraP2 interpolated the bands from 168 irreducible k-points. The sums over the Fermi surface are at 300 K, without spin–orbit coupling. The plasma frequency is Drude's, unscreened. All electrons are taken to have one mean free path λ, which isn't calculated. Correlations that make electrons heavier are left out."], "values": {"plasma_frequency_eV": 4.5, "rms_fermi_velocity_1e5_m_per_s": 4.16, "resistivity_times_mean_free_path_1e-16_ohm_m2": 11.0, "lowest_plasma_frequency_eV": 4.28, "highest_plasma_frequency_eV": 4.61, "resistivity_times_mean_free_path_along_best_axis_1e-16_ohm_m2": 10.7, "resistivity_times_mean_free_path_along_worst_axis_1e-16_ohm_m2": 11.6}, "structure": {"cell": {"a": 3.915, "c": 7.766}, "sites": [["Ti", "1a", 0, 0, 0], ["Pt", "1c", 0.5, 0.5, 0], ["Pt", "1d", 0.5, 0.5, 0.5], ["Pt", "4i", 0, 0.5, 0.2469], ["Zn", "1b", 0, 0, 0.5]], "relaxed_in": "r²SCAN", "starting_structure": "a calculated one from the Alexandria database"}, "ground_state": {"method": "r²SCAN", "program": "dft", "energy_above_hull_meV_per_atom": 0, "magnetic_order": "none"}, "notes_on_the_results": {"notes": ["The plasma frequency is 4.61 eV in the ab plane and 4.28 along c, with a root mean square of 4.50. On their own k-mesh, these sums have 0.67 states per eV and atom at the Fermi level.", "The resistivity times λ is 10.7 × 10⁻¹⁶ Ω m² in the ab plane and 11.6 along c, with a harmonic mean of 11.0."]}, "run_times": {"this_property": ["r²SCAN single point with band energies, 2 runs (8 atoms, 384 k-points): 13 s (bands at 72 k-points) and 16 s (bands at 168 k-points) on 4 vCPUs (AMD EPYC).", "r²SCAN single point with band energies (8 atoms, 384 k-points, bands at 320 k-points): 13 s on 16 vCPUs (AMD EPYC).", "BoltzTraP2, band interpolation and Boltzmann transport, 2 runs (8 atoms, 8 bands): 6 s (72 irreducible k-points) and 7 s (168 irreducible k-points) on 4 vCPUs (Intel Xeon).", "Together these used 6.3 vCPU-minutes."]}}